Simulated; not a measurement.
{"formula": "SrMgNi(PO4)2", "space_group": "P-1", "property": "phonon spectrum", "method": {"name": "harmonic phonons by finite displacements in r²SCAN+U", "program": "The DFT code for the forces and phonopy 4.13 for the interpolation, with our own scripts for the force constants and sums", "known_error": "In our tests of r²SCAN on magnetic insulators, mostly with a U, the highest optical frequency at Γ, without any longitudinal shift, was typically 1% from the measured one and at worst 35% (17 crystals), and the entropy, which lacks the spins' part, up to 22% too low (4)."}, "notes": ["The force constants are from frozen waves at 8 distinct wavevectors, on a superlattice that is at least 10 Å across.", "The LO–TO splitting is from Born charges and ε∞ found by perturbation theory with PBEsol+U, on the crystal as relaxed in PBEsol+U, with a U of 6.2 eV on Ni, so the longitudinal modes and the highest frequency are less sure than the rest.", "The optical frequencies at Γ are without the shift of the longitudinal modes.", "The sums over the modes are given whether or not the crystal survives to each temperature, and leave out anharmonicity, thermal expansion and the spins' part.", "An instability between the calculated wavevectors could be missed, as could a weak one to a uniform strain.", "The Debye temperature is that of a Debye spectrum with the same mean frequency, and can lie far from the usual one, which rests on the sound waves.", "The dispersion's lines are in the reciprocal axes of the conventional cell, and run from Γ up to the wave that doubles the primitive cell. A point with * is interpolated, which is least sure for the lowest branches, and can make a real mode imaginary. At ζ = 0 the longitudinal modes have their shift for that direction.", "Wavevectors q are in the reciprocal axes of the conventional cell.", "The remaining notes are on the crystal's structure and ground state.", "In our tests on oxides of divalent Mn or Ni, the gap in r²SCAN with a U was mostly too narrow, by up to 1.8 eV.", "r²SCAN+U can choose the wrong magnetic order, or give one to a crystal that really has none."], "structure": {"cell": {"a": 5.466, "b": 6.763, "c": 9.187, "alpha": 110.67, "beta": 101.03, "gamma": 98.06}, "sites": [["Sr", "2i", 0.2424, 0.1989, 0.4434], ["Mg", "2i", 0.4924, 0.401, 0.1565], ["Ni", "2i", 0.1414, 0.8549, 0.0596], ["P", "2i", 0.1073, 0.5723, 0.2588], ["P", "2i", 0.3449, 0.0277, 0.804], ["O", "2i", 0.1171, 0.4067, 0.0935], ["O", "2i", 0.1195, 0.9539, 0.8676], ["O", "2i", 0.1488, 0.4801, 0.7019], ["O", "2i", 0.1554, 0.8019, 0.2618], ["O", "2i", 0.2477, 0.0026, 0.6315], ["O", "2i", 0.337, 0.547, 0.3737], ["O", "2i", 0.4553, 0.1158, 0.1887], ["O", "2i", 0.5041, 0.7384, 0.0778]], "relaxed_in": "r²SCAN+U (U = 2.4 eV on Ni)", "starting_structure": "a calculated one from the Materials Project"}, "values": {"has_imaginary_modes": false, "highest_frequency_cm-1": 1166, "optical_frequencies_at_gamma_cm-1": [80, 101, 116, 122, 129, 134, 138, 145, 155, 162, 169, 174, 179, 181, 187, 188, 204, 206, 209, 224, 226, 234, 234, 241, 244, 256, 262, 274, 278, 284, 289, 314, 328, 348, 350, 356, 358, 373, 374, 442, 446, 460, 464, 470, 486, 488, 505, 551, 561, 563, 573, 575, 584, 589, 595, 611, 613, 641, 645, 924, 929, 950, 959, 964, 965, 970, 990, 992, 1020, 1055, 1060, 1080, 1086, 1107, 1155], "highest_longitudinal_frequency_at_gamma_cm-1": 1165, "frequencies_at_zone_boundary_cm-1": {"q = (1/2, 1/2, 0)": [41, 82, 82, 109, 113, 114, 121, 130, 133, 142, 148, 150, 158, 174, 185, 185, 196, 197, 202, 206, 208, 219, 219, 224, 226, 245, 246, 258, 269, 273, 276, 283, 287, 301, 333, 337, 346, 346, 357, 358, 399, 399, 440, 444, 452, 464, 474, 480, 486, 494, 550, 561, 564, 564, 574, 576, 588, 602, 615, 623, 644, 648, 923, 927, 943, 962, 964, 971, 976, 993, 1000, 1016, 1070, 1089, 1098, 1117, 1120, 1144], "q = (1/2, 1/2, 1/2)": [43, 74, 85, 104, 107, 125, 129, 133, 135, 138, 147, 148, 158, 160, 182, 187, 194, 197, 206, 208, 217, 218, 222, 226, 230, 245, 246, 260, 268, 272, 272, 282, 289, 293, 326, 335, 345, 347, 358, 362, 399, 401, 440, 450, 452, 464, 471, 476, 491, 491, 551, 562, 565, 568, 569, 577, 589, 606, 615, 620, 645, 645, 923, 926, 943, 960, 964, 971, 974, 984, 1011, 1013, 1074, 1094, 1097, 1107, 1123, 1147], "q = (0, 1/2, 0)": [52, 79, 92, 95, 108, 109, 112, 115, 132, 133, 139, 145, 149, 153, 153, 163, 181, 182, 196, 198, 210, 211, 225, 231, 232, 238, 241, 255, 262, 271, 277, 290, 297, 307, 327, 336, 350, 356, 364, 366, 378, 382, 443, 453, 454, 464, 466, 481, 490, 494, 549, 560, 571, 576, 581, 587, 592, 598, 612, 622, 641, 645, 926, 927, 949, 961, 964, 968, 978, 994, 997, 1032, 1056, 1060, 1109, 1112, 1123, 1147], "q = (0, 0, 1/2)": [61, 66, 75, 83, 84, 111, 124, 127, 135, 136, 141, 153, 159, 164, 171, 176, 182, 187, 191, 205, 207, 213, 227, 232, 232, 236, 242, 243, 257, 271, 276, 281, 281, 290, 323, 326, 344, 353, 359, 373, 374, 379, 440, 450, 460, 463, 470, 486, 488, 504, 555, 560, 565, 575, 580, 587, 597, 599, 609, 614, 643, 646, 926, 929, 951, 959, 964, 967, 973, 992, 1017, 1027, 1054, 1062, 1079, 1087, 1158, 1160], "q = (0, 1/2, 1/2)": [67, 74, 79, 80, 96, 99, 114, 120, 127, 138, 139, 149, 151, 157, 164, 167, 187, 189, 194, 203, 204, 218, 227, 229, 231, 234, 242, 259, 266, 270, 273, 286, 296, 311, 329, 338, 347, 352, 355, 363, 376, 379, 442, 451, 457, 463, 466, 481, 491, 496, 549, 561, 573, 577, 584, 587, 588, 596, 615, 620, 641, 646, 925, 927, 949, 961, 966, 969, 979, 980, 1016, 1033, 1055, 1060, 1081, 1101, 1140, 1163], "q = (1/2, 0, 0)": [72, 93, 95, 97, 122, 124, 133, 140, 147, 150, 154, 162, 168, 173, 182, 182, 188, 190, 203, 207, 210, 215, 221, 225, 226, 237, 249, 249, 262, 266, 274, 282, 288, 305, 317, 321, 336, 343, 358, 360, 393, 404, 433, 452, 464, 464, 467, 481, 483, 486, 547, 557, 569, 571, 580, 585, 589, 594, 616, 627, 648, 649, 925, 925, 958, 959, 963, 964, 984, 985, 1000, 1048, 1067, 1079, 1098, 1118, 1125, 1127], "q = (1/2, 0, 1/2)": [82, 90, 97, 112, 116, 119, 119, 138, 148, 150, 156, 158, 169, 176, 183, 187, 188, 190, 199, 208, 208, 212, 221, 223, 227, 233, 247, 247, 256, 265, 276, 287, 292, 306, 318, 325, 342, 343, 355, 361, 393, 403, 435, 447, 462, 466, 468, 479, 481, 487, 548, 559, 566, 576, 578, 582, 591, 592, 615, 627, 645, 655, 924, 925, 958, 958, 960, 966, 983, 989, 995, 1048, 1071, 1078, 1093, 1102, 1133, 1139]}, "dispersion_cm-1": {"(ζ, 0, 0)": {"ζ = 0": [0, 0, 0, 80, 109, 116, 122, 129, 134, 145, 145, 155, 162, 169, 177, 179, 182, 187, 189, 204, 206, 219, 224, 225, 234, 234, 241, 247, 260, 262, 275, 279, 289, 294, 317, 328, 348, 350, 356, 360, 374, 398, 442, 449, 460, 465, 470, 489, 490, 506, 551, 561, 563, 573, 575, 589, 595, 596, 613, 629, 641, 648, 924, 929, 950, 959, 965, 968, 987, 992, 1009, 1020, 1055, 1080, 1083, 1099, 1133, 1155], "ζ = 1/4*": [51, 57, 92, 97, 115, 116, 127, 134, 145, 148, 160, 162, 165, 167, 171, 182, 183, 191, 197, 203, 210, 212, 219, 219, 226, 236, 243, 252, 256, 266, 275, 279, 286, 296, 319, 328, 339, 345, 357, 361, 388, 404, 436, 449, 463, 465, 473, 482, 484, 498, 549, 558, 565, 573, 576, 585, 593, 597, 614, 628, 643, 650, 924, 927, 953, 959, 964, 967, 982, 990, 1006, 1036, 1063, 1081, 1086, 1106, 1131, 1143], "ζ = 1/2": [72, 93, 95, 97, 122, 124, 133, 140, 147, 150, 154, 162, 168, 173, 182, 182, 188, 190, 203, 207, 210, 215, 221, 225, 226, 237, 249, 249, 262, 266, 274, 282, 288, 305, 317, 321, 336, 343, 358, 360, 393, 404, 433, 452, 464, 464, 467, 481, 483, 486, 547, 557, 569, 571, 580, 585, 589, 594, 616, 627, 648, 649, 925, 925, 958, 959, 963, 964, 984, 985, 1000, 1048, 1067, 1079, 1098, 1118, 1125, 1127]}, "(0, ζ, 0)": {"ζ = 0": [0, 0, 0, 80, 101, 116, 129, 129, 134, 138, 145, 155, 162, 171, 176, 179, 181, 187, 191, 204, 206, 209, 225, 226, 234, 237, 241, 245, 260, 262, 278, 279, 289, 311, 325, 328, 350, 353, 356, 365, 374, 382, 442, 448, 460, 464, 470, 488, 489, 505, 551, 561, 571, 573, 577, 589, 595, 597, 613, 613, 641, 646, 924, 929, 950, 962, 965, 969, 989, 992, 1000, 1020, 1055, 1061, 1080, 1107, 1138, 1155], "ζ = 1/4*": [36, 51, 73, 81, 102, 116, 118, 126, 130, 136, 142, 145, 150, 161, 165, 178, 183, 190, 193, 196, 210, 215, 220, 228, 232, 234, 244, 250, 264, 273, 275, 287, 291, 311, 321, 333, 352, 353, 358, 366, 375, 383, 443, 449, 458, 464, 469, 485, 489, 499, 550, 562, 571, 575, 577, 588, 594, 598, 610, 620, 641, 646, 924, 929, 950, 961, 965, 968, 979, 996, 1000, 1027, 1056, 1060, 1091, 1109, 1134, 1152], "ζ = 1/2": [52, 79, 92, 95, 108, 109, 112, 115, 132, 133, 139, 145, 149, 153, 153, 163, 181, 182, 196, 198, 210, 211, 225, 231, 232, 238, 241, 255, 262, 271, 277, 290, 297, 307, 327, 336, 350, 356, 364, 366, 378, 382, 443, 453, 454, 464, 466, 481, 490, 494, 549, 560, 571, 576, 581, 587, 592, 598, 612, 622, 641, 645, 926, 927, 949, 961, 964, 968, 978, 994, 997, 1032, 1056, 1060, 1109, 1112, 1123, 1147]}, "(0, 0, ζ)": {"ζ = 0": [0, 0, 0, 80, 101, 116, 122, 129, 134, 142, 145, 155, 162, 170, 179, 179, 184, 187, 204, 206, 208, 214, 225, 225, 233, 234, 241, 249, 256, 262, 275, 279, 285, 289, 321, 328, 350, 350, 356, 373, 374, 378, 442, 446, 460, 464, 470, 486, 489, 505, 555, 561, 565, 573, 578, 589, 595, 598, 612, 613, 641, 646, 926, 929, 950, 959, 965, 966, 971, 992, 1020, 1023, 1055, 1061, 1080, 1086, 1155, 1158], "ζ = 1/4*": [35, 37, 62, 83, 93, 106, 120, 129, 135, 140, 150, 155, 161, 168, 175, 180, 183, 187, 194, 204, 207, 211, 225, 230, 234, 236, 241, 247, 256, 267, 275, 280, 283, 289, 322, 327, 346, 351, 358, 373, 374, 378, 441, 448, 460, 463, 470, 486, 488, 504, 555, 560, 565, 574, 578, 588, 596, 599, 610, 614, 642, 646, 926, 929, 951, 959, 964, 967, 972, 992, 1018, 1025, 1054, 1062, 1080, 1087, 1157, 1159], "ζ = 1/2": [61, 66, 75, 83, 84, 111, 124, 127, 135, 136, 141, 153, 159, 164, 171, 176, 182, 187, 191, 205, 207, 213, 227, 232, 232, 236, 242, 243, 257, 271, 276, 281, 281, 290, 323, 326, 344, 353, 359, 373, 374, 379, 440, 450, 460, 463, 470, 486, 488, 504, 555, 560, 565, 575, 580, 587, 597, 599, 609, 614, 643, 646, 926, 929, 951, 959, 964, 967, 973, 992, 1017, 1027, 1054, 1062, 1079, 1087, 1158, 1160]}}, "density_of_states": {"bin_width_cm-1": 100, "percent_of_modes": [5, 19, 19, 10, 11, 10, 6, 0, 0, 10, 6, 4]}, "mean_frequency_cm-1": 466, "mean_frequency_by_element_cm-1": {"Sr": 130, "Mg": 308, "Ni": 224, "P": 643, "O": 514}, "debye_temperature_of_the_mean_frequency_K": 894, "widest_gap_cm-1": 268, "branch_groups": [{"branches": 42, "range_cm-1": [0, 409], "kinetic_energy_percent": {"O": 50, "Sr": 14, "Ni": 14, "Mg": 12, "P": 10}}, {"branches": 8, "range_cm-1": [431, 507], "kinetic_energy_percent": {"O": 86}}, {"branches": 10, "range_cm-1": [547, 632], "kinetic_energy_percent": {"O": 78, "P": 19}}, {"branches": 2, "range_cm-1": [640, 655], "kinetic_energy_percent": {"O": 76, "P": 20}}, {"branches": 2, "range_cm-1": [923, 930], "kinetic_energy_percent": {"O": 96}}, {"branches": 14, "range_cm-1": [943, 1166], "kinetic_energy_percent": {"O": 64, "P": 36}}], "zero_point_energy_meV_per_atom": 86.7, "vibrational_free_energy_meV_per_atom": {"50 K": 87, "100 K": 85, "200 K": 78, "298 K": 63, "600 K": -12, "1000 K": -164}, "vibrational_entropy_J_per_K_mol_atoms": {"50 K": 1.0, "100 K": 4.0, "200 K": 10.9, "298 K": 16.8, "600 K": 30.5, "1000 K": 42.2}, "isochoric_heat_capacity_J_per_K_mol_atoms": {"50 K": 2.3, "100 K": 6.8, "200 K": 13.1, "298 K": 16.8, "600 K": 21.8, "1000 K": 23.7}, "isochoric_specific_heat_at_298_K_J_per_g_K": 0.604, "mean_on_site_force_constant_N_per_m": {"Sr": 106, "Mg": 161, "Ni": 213, "P": 1009, "O": 339}, "rms_displacement_along_one_axis_at_298_K_Å": {"Sr": 0.089, "Mg": 0.096, "Ni": 0.075, "P": 0.071, "O": 0.091}, "rms_displacement_along_one_axis_at_0_K_Å": {"Sr": 0.041, "Mg": 0.054, "Ni": 0.04, "P": 0.04, "O": 0.057}, "rms_displacement_by_axis_at_298_K_Å": {"Sr": {"a": 0.1, "b": 0.09, "c": 0.083}, "Mg": {"a": 0.074, "b": 0.121, "c": 0.103}, "Ni": {"a": 0.074, "b": 0.079, "c": 0.074}, "P": {"a": 0.064, "b": 0.078, "c": 0.072}, "O": {"a": 0.087, "b": 0.098, "c": 0.093}}}, "ground_state": {"method": "r²SCAN+U", "program": "dft", "energy_above_hull_meV_per_atom": 0, "magnetic_order": "antiferromagnetic"}, "notes_on_the_results": {"notes": ["The zone's boundary is listed only where a wave doubles the cell. The softest mode there has 43% of its kinetic energy on O, 24% on Mg and 15% on P.", "The forces are those of its calculated antiferromagnetic order at 0 K."]}, "run_times": {"this_property": ["r²SCAN+U single point, 352 runs (spin-polarised): from 21 s (52 atoms, 24 k-points) to 85 s (104 atoms, 12 k-points) on 16 vCPUs (AMD EPYC), summing to 4.7 h.", "PBEsol+U single point, 2 runs (52 atoms, spin-polarised): 16 s (3×3×3 k-mesh) and 35 s (60 k-points) on 16 vCPUs (AMD EPYC).", "PBEsol+U relaxation (52 atoms, 3×3×3 k-mesh, spin-polarised, 6 steps): 28 s on 16 vCPUs (AMD EPYC).", "PBEsol+U single point with band energies, 2 runs (52 atoms, 60 k-points, spin-polarised): 47 s (bands at 30 k-points) and 1.7 min (bands at 106 k-points) on 16 vCPUs (AMD EPYC).", "PBEsol+U DFPT permittivity and Born charges with their ground state (52 atoms, 3×3×3 k-mesh, further k-points of its own for the field's response, spin-polarised): 2.2 min on 16 vCPUs (AMD EPYC).", "phonopy, phonon spectrum and thermal properties from given force constants (26 atoms): 15 s on 4 vCPUs (AMD EPYC).", "phonopy, phonon density of states from given force constants (26 atoms): 7 s on 4 vCPUs (AMD EPYC).", "phonopy, phonon dispersion from given force constants (26 atoms): 2 s on 4 vCPUs (AMD EPYC).", "Together these used 77 vCPU-hours."]}}